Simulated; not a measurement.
{"formula": "WMoSeS3", "space_group": "P3m1", "property": "lattice thermal conductivity", "of": {"temperature_K": 600}, "method": {"name": "the phonons' Boltzmann equation with three-phonon, four-phonon and isotope scattering, and wave-like tunnelling between branches, on forces from r²SCAN+rVV10", "program": "The DFT code, phono3py 4.13 and FourPhonon 1.3, with our own scripts for the force constants", "known_error": "In our test of r²SCAN+rVV10 near 300 K on 14 crystals of layers or chains, and none of molecules, it was typically a factor of 1.4 from the measured value, and mostly too high."}, "notes": ["W and Mo are ordered here on sites with like surroundings, over which a real sample may mix them at random. The conductivity is the ordered model's. Scattering by disorder is left out, so the disordered alloy's may be several times lower, above all where it mixes unlike masses.", "The conductivity is a mean over directions, for the perfect lattice as it is at 0 K, whether or not that survives to this temperature.", "The force constants were fitted to the forces in 118 randomly displaced supercells, with Born charges found by perturbation theory with r²SCAN.", "Across weak bonds the value is the least sure: in three layered crystals, other random supercells moved it by 11 to 24%, and the ratio of the best direction to the worst by up to 37%.", "The strongest bonds set the cubic forces' share, which says little of a loosely held atom.", "The carriers' medians are weighted by the heat that each mode carries, and that of the free path needn't be the product of the other two. These medians follow whichever modes still carry the heat, so more scattering can raise them.", "The carriers' speed along a direction is only its part that way, and the figures that name no direction are of the mean.", "Branches are counted from the lowest at each wavevector.", "The phonons' mesh has 675 wavevectors, and a listed mode's share of the heat is that of all its equivalent wavevectors together. The modes nearest Γ also stand for the longer waves that the mesh misses, so their shares, and those of the lowest frequencies, depend on the mesh.", "The grains' walls are taken to scatter every phonon. The values by axis within one grain include tunnelling.", "An element's sites are numbered in the order in which the structure lists them.", "Wavevectors q are in the reciprocal axes of the conventional cell.", "The values leave out spin–orbit coupling."], "caution": "Some of these results are doubtful; see the notes after them.", "structure": {"cell": {"a": 3.201, "c": 25.276}, "sites": [["W", "1a", 0, 0, 0], ["W", "1b", "1/3", "2/3", 0.2461], ["Mo", "1a", 0, 0, 0.4917], ["Mo", "1b", "1/3", "2/3", 0.7455], ["Se", "1a", 0, 0, 0.6784], ["Se", "1a", 0, 0, 0.8125], ["S", "1a", 0, 0, 0.1847], ["S", "1a", 0, 0, 0.3075], ["S", "1b", "1/3", "2/3", 0.0614], ["S", "1b", "1/3", "2/3", 0.4305], ["S", "1b", "1/3", "2/3", 0.5529], ["S", "1b", "1/3", "2/3", 0.9386]], "relaxed_in": "r²SCAN+rVV10", "starting_structure": "a calculated one from the Alexandria database"}, "values": {"conductivity_W_per_m_K": 36, "conductivity_by_axis_W_per_m_K": {"a": 53, "b": 53, "c": 0.69}, "isotopically_pure_conductivity_W_per_m_K": 39, "conductivity_in_100_nm_grains_W_per_m_K": 18, "conductivity_by_axis_within_one_100_nm_grain_W_per_m_K": {"a": 26, "b": 26, "c": 0.31}, "frequency_below_which_heat_is_carried_in_100_nm_grains_cm-1": {"50%": 109, "90%": 158}, "percent_of_heat_by_the_lowest_three_branches_in_100_nm_grains": 24, "lattice_thermal_diffusivity_mm2_per_s": 17, "isochoric_heat_capacity_MJ_per_m3_K": 2.13, "heat_carriers": {"median_free_path_nm": 110, "median_speed_km_per_s": 3.0, "median_lifetime_ps": 26, "percent_of_heat_capacity_that_carries_half_the_heat": 4.9}, "heat_carriers_along_the_best_direction": {"median_speed_km_per_s": 2.5, "median_lifetime_ps": 25, "percent_of_heat_capacity_that_carries_half_the_heat": 3.2}, "heat_carriers_along_the_worst_direction": {"median_speed_km_per_s": 1.5, "median_lifetime_ps": 92, "percent_of_heat_capacity_that_carries_half_the_heat": 0.03}, "frequency_below_which_heat_is_carried_cm-1": {"50%": 99, "90%": 145}, "percent_of_heat_by_frequency_cm-1": {"0 to 60": 23, "60 to 80": 13, "80 to 100": 15, "100 to 120": 18, "120 to 140": 19, "140 to 160": 7, "160 to 180": 3, "over 180": 3}, "percent_of_heat_by_branch": {"1": 6, "2": 8, "3": 9, "4": 5, "5": 8, "6": 9, "7 to 36": 55}, "modes_that_carry_the_most_heat": [{"branch": 9, "at": "q = (0, 1/15, 1/3)", "equivalent_wavevectors": 6, "frequency_cm-1": 46, "speed_km_per_s": 5.2, "lifetime_ps": 45, "percent_of_heat": 1.1}, {"branch": 9, "at": "q = (1/15, 0, 0)", "equivalent_wavevectors": 6, "frequency_cm-1": 46, "speed_km_per_s": 4.3, "lifetime_ps": 43, "percent_of_heat": 1.1}, {"branch": 9, "at": "q = (1/15, 0, 1/3)", "equivalent_wavevectors": 6, "frequency_cm-1": 47, "speed_km_per_s": 5.1, "lifetime_ps": 42, "percent_of_heat": 1.1}, {"branch": 9, "at": "q = (1/15, 1/15, 1/3)", "equivalent_wavevectors": 12, "frequency_cm-1": 76, "speed_km_per_s": 4.8, "lifetime_ps": 23, "percent_of_heat": 0.9}, {"branch": 10, "at": "q = (2/15, 1/15, 0)", "equivalent_wavevectors": 12, "frequency_cm-1": 109, "speed_km_per_s": 3.8, "lifetime_ps": 38, "percent_of_heat": 0.8}, {"branch": 10, "at": "q = (2/15, 1/15, 1/3)", "equivalent_wavevectors": 12, "frequency_cm-1": 109, "speed_km_per_s": 3.9, "lifetime_ps": 37, "percent_of_heat": 0.8}, {"branch": 12, "at": "q = (1/15, 1/15, 1/3)", "equivalent_wavevectors": 12, "frequency_cm-1": 92, "speed_km_per_s": 5.8, "lifetime_ps": 20, "percent_of_heat": 0.8}, {"branch": 10, "at": "q = (1/15, 2/15, 1/3)", "equivalent_wavevectors": 12, "frequency_cm-1": 109, "speed_km_per_s": 3.9, "lifetime_ps": 35, "percent_of_heat": 0.8}], "heat_capacity_weighted_anharmonic_linewidth_percent_of_frequency": 0.44, "cubic_forces_at_classical_thermal_displacements_percent_of_harmonic": 16, "four_phonon_percent_of_heat_carrying_phonons_scattering": 7, "tunnelling_percent_of_conductivity": 0}, "ground_state": {"method": "r²SCAN+rVV10", "program": "dft", "energy_above_hull_meV_per_atom": 10, "magnetic_order": "none"}, "notes_on_the_results": {"notes": ["The conductivity would be 13% higher without four-phonon scattering, and 26% lower in the relaxation-time approximation.", "Our own correction for the longest sound waves, which phono3py's mesh samples poorly, gives 3% of the conductivity.", "By the fitted force constants, the lowest optical mode at Γ is 17 cm⁻¹, moving the atoms mostly perpendicular to c, with 38% of its kinetic energy on W (38% on W2), 30% on Se (15% on Se1 and 15% on Se2), 18% on Mo (18% on Mo2) and 13% on S; and the lowest mode of the waves that double the cell, at A, is 9 cm⁻¹, moving the atoms mostly perpendicular to c, with 58% of its kinetic energy on W (37% on W1 and 21% on W2), 20% on S and 14% on Se. Under 40 cm⁻¹ the fit can be off by tens of cm⁻¹, and can hide a weak instability. A mode can be low because its atoms are heavy, so these shares needn't show which atom is held most loosely.", "In its harmonic spectrum, by frozen waves, a mode at Γ or on the zone's boundary is too soft, beside the calculation's noise, to be sure of its frequency or that it's real.", "The remaining notes are on the crystal's structure and ground state.", "At its size, the gap in r²SCAN+rVV10 is typically 20 to 40% too narrow, by our tests, and can be under half the real one."]}, "run_times": {"this_property": ["Drawing of randomly displaced supercells: 2 s on 4 vCPUs (Intel Xeon).", "r²SCAN+rVV10 single point, 122 runs: from 6 s (36 atoms, 10 k-points) to 24 s (60 atoms, 15 k-points) on 16 vCPUs (AMD EPYC), summing to 26 min.", "r²SCAN DFPT permittivity and Born charges with their ground state (12 atoms, 144 k-points, further k-points of its own for the field's response): 33 s on 16 vCPUs (AMD EPYC).", "phono3py and FourPhonon, phonon Boltzmann transport with three-phonon scattering and randomly sampled four-phonon processes, after a fit of force constants to given forces (12 atoms, 675 three-phonon q-points): 5.4 min on 16 vCPUs (AMD EPYC).", "Together these used 8.6 vCPU-hours."]}}